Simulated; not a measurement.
{"formula": "SiO2", "space_group": "Cmcm", "property": "electric field gradients and quadrupole couplings", "method": {"name": "r²SCAN", "program": "dft", "known_error": "In our tests on 74 crystals, 83 quadrupole couplings of various elements lay typically 10% from the measured ones, and within 25% four times in five, though small ones can be far off."}, "notes": ["The gradients are for atoms at rest. Vzz is the tensor's principal value of largest size. A coupling is the size of eQVzz/h, for the isotope's tabulated quadrupole moment Q (Stone, IAEA, INDC(NDS)-0833, 2021). A site's number counts its element's sites in the structure's order.", "The remaining notes are on the crystal's structure and ground state.", "The gap in r²SCAN is typically 20 to 30% too narrow, by our tests."], "caution": "The crystal's structure or ground state is in some doubt; see the notes after the results.", "structure": {"cell": {"a": 14.033, "b": 17.789, "c": 5.235}, "sites": [["Si", "4c", 0, 0.1221, 0.25], ["Si", "4c", 0, 0.7731, 0.25], ["Si", "8g", 0.2044, 0.0483, 0.25], ["Si", "8g", 0.2063, 0.7108, 0.25], ["O", "8d", 0.25, 0.25, 0], ["O", "8e", 0.2296, 0, 0], ["O", "8f", 0, 0.1743, 0.5002], ["O", "8g", 0.0923, 0.7197, 0.25], ["O", "8g", 0.0925, 0.0689, 0.25], ["O", "8g", 0.2312, 0.6229, 0.25]], "relaxed_in": "r²SCAN", "starting_structure": "a calculated one from the Materials Project"}, "values": {"sites": {"Si1": {"Vzz_1e21_V_per_m2": -0.56, "asymmetry": 0.27}, "Si2": {"Vzz_1e21_V_per_m2": -0.85, "asymmetry": 0.03}, "Si3": {"Vzz_1e21_V_per_m2": 0.79, "asymmetry": 0.09}, "Si4": {"Vzz_1e21_V_per_m2": -0.74, "asymmetry": 0.32}, "O1": {"Vzz_1e21_V_per_m2": 10.0, "asymmetry": 0.05, "Vzz_axis": "towards a neighbouring Si", "isotope": "17O", "quadrupole_coupling_size_MHz": 6.21, "highest_NQR_line_MHz": 1.86}, "O2": {"Vzz_1e21_V_per_m2": 9.66, "asymmetry": 0.06, "Vzz_axis": "at 13° to its shortest bond (to Si)", "isotope": "17O", "quadrupole_coupling_size_MHz": 5.98, "highest_NQR_line_MHz": 1.79}, "O3": {"Vzz_1e21_V_per_m2": 10.1, "asymmetry": 0.06, "Vzz_axis": "towards a neighbouring Si", "isotope": "17O", "quadrupole_coupling_size_MHz": 6.24, "highest_NQR_line_MHz": 1.87}, "O4": {"Vzz_1e21_V_per_m2": 9.43, "asymmetry": 0.16, "Vzz_axis": "at 15° to its shortest bond (to Si)", "isotope": "17O", "quadrupole_coupling_size_MHz": 5.84, "highest_NQR_line_MHz": 1.74}, "O5": {"Vzz_1e21_V_per_m2": 9.69, "asymmetry": 0.09, "Vzz_axis": "towards a neighbouring Si", "isotope": "17O", "quadrupole_coupling_size_MHz": 6.0, "highest_NQR_line_MHz": 1.8}, "O6": {"Vzz_1e21_V_per_m2": 9.82, "asymmetry": 0.08, "Vzz_axis": "towards a neighbouring Si", "isotope": "17O", "quadrupole_coupling_size_MHz": 6.08, "highest_NQR_line_MHz": 1.82}}}, "ground_state": {"method": "r²SCAN", "program": "dft", "energy_above_hull_meV_per_atom": 20, "magnetic_order": "none"}, "notes_on_the_results": {"notes": ["By Löwdin's projections, O1's p orbital along the axis of Vzz holds 1.60 electrons, and the two across it 1.83 each on average; O3's p orbital along the axis of Vzz holds 1.60 electrons, and the two across it 1.83 each on average; O6's p orbital along the axis of Vzz holds 1.59 electrons, and the two across it 1.82 each on average. These counts move charge from anions to cations, so they compare only between sites with like neighbours, and to about 0.03 electron. In our tests such counts followed large changes of a gradient, but not always those of about 10%.", "The remaining notes are on the crystal's structure and ground state.", "The crystal lies 20 meV per atom above another structure of this formula, a measured one (COD 9005017) in space group P3_221."]}, "run_times": {"this_property": ["r²SCAN single point with electric field gradients (36 atoms, 72 k-points): 11 s on 16 vCPUs (AMD EPYC).", "r²SCAN single point (36 atoms, 72 k-points): 21 s on 16 vCPUs (AMD EPYC).", "Together these used 8.5 vCPU-minutes."]}}